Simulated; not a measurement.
{"material": "amorphous Hf₀.₇Ga₀.₃O₁.₈₅ on Ga₂AsP", "family": "amorphous insulators on silicon, germanium and other cubic channels", "design": {"channel": "Ga2AsP", "host": "Hf", "guest": "Ga", "share": 0.3, "nitrogen": 0}, "what": "one periodic stack of amorphous Hf₀.₇Ga₀.₃O₁.₈₅ and Ga₂AsP(001), with two interfaces", "formula": "Ga62Hf32As20O97P20", "method": "A stack is periodic, with two abrupt interfaces on Ga₂AsP(001), and has no native oxide, interlayer, hydrogen or fixed charge. Both of the channel's faces end in Ga. The insulator has just enough extra anions to take the electrons of the faces' cut bonds. The channel is an unstrained, ordered cell of eight atoms, and not a random alloy. The insulator was melted and quenched between the faces by the learned potential PET-MAD, with every mass set to 25 u, under restraints that keep the channel whole, its back bonds free of anions, the anions apart and the film unpolarised. Then r²SCAN relaxed it for up to about eight steps at one k-point, with the channel's inner planes held, and lined up the two sides by the potentials at their atoms. The insulator's edges are medians over 6 cells of the glass alone, which PET-MAD quenched and r²SCAN relaxed. They are from PBE0 with 1/ε∞ of exact exchange, in one snapshot of PET-MAD's zero-point and 300 K vibrations. The channel's edges are HSE06's at r²SCAN's lattice, with the valence edge raised as spin–orbit coupling raises r²SCAN's. The code is our DFT code, but for the channel's lattice and spin–orbit shift and the glass's ε∞, which are VASP's.", "check_against_measurements": {"summary": "This method failed its check, against internal photoemission from one group on 12 channels and photoemission from seven groups on silicon. Between channels, a change in the insulator's conduction edge over the channel's valence edge was 0.68 eV off (root mean square), where 0.5 was allowed and predicting no change gives 0.70. A change of insulator was 0.69 eV off for electrons, against 0.64, and 0.87 for holes, against 0.92. Without silica, both were about twice as far off as predicting no change. Against internal photoemission, the conduction edges of insulators other than silica lay 0.5 eV too low on silicon, on average, and 0.5 eV too high on germanium. Barriers for holes were 0.7 eV too high on average, and Al₂O₃'s and HfO₂'s on silicon 0.9 to 2.3 eV too high. Nine of the alloy channels weren't compared, SiGe among them. The channel's gap, which the barrier for electrons subtracts, is unchecked, as are the density, the permittivity and the bonds.", "properties": {}}, "caveats": ["The potential feels no long-range field, and it sets where the ions near the interface end up, and so the interface's dipole. Melting eight pairs again in r²SCAN moved their mean barriers by up to 0.7 eV, and the standard errors leave that out.", "A stack has a gap if r²SCAN gives it over 0.3 eV at its one k-point. The others are averaged in, and the mean is unsound if they are the majority.", "By our own rule, a cell is partly crystallised if its cations' strongest Bragg peak is over half a perfect crystal's. Glassy ones have 0.15 to 0.4 of it, and some lie between.", "The hybrid's gaps of these glasses can miss those of real films by about 2 eV either way. Silica's is 9.9 eV against a measured 8.9 (Afanas'ev and Stesmans, 2000)."], "this_stack": {"electron_barrier_ev": 1.138, "hole_barrier_ev": 3.014, "r2scan_gap_at_one_k_point_ev": 2.034}, "mean_of_all_stacks": {"electron_barrier_ev": 1.272, "hole_barrier_ev": 2.881, "percent_with_a_gap": 100.0}, "partly_crystallised": false, "strongest_bragg_peak_of_the_cations": 0.291, "mean_atom_of_the_channel_faces": {"bonds_to_insulator_anions": 2.062, "bonds_to_insulator_cations": 0.125, "bonds_along_the_face": 0.0, "share_with_under_four_bonds": 0.0}, "largest_force_left_ev_angstrom": 0.083, "quench_ps": 13.8, "structure_from_learned_potential": {"lattice_angstrom": [[11.115, 0.0, 0.0], [0.0, 11.115, 0.0], [0.0, 0.0, 31.178]], "sites_fractional": [["Ga", 0.0498, 0.0176, 0.4498], ["Ga", 0.2509, 0.2593, 0.4355], ["Ga", 0.006, 0.5163, 0.4458], ["Ga", 0.2334, 0.7316, 0.4493], ["Ga", 0.5219, 0.0246, 0.4458], ["Ga", 0.7408, 0.2241, 0.4538], ["Ga", 0.4815, 0.4558, 0.4447], ["Ga", 0.7025, 0.7435, 0.4518], ["P", 0.1171, 0.3819, 0.3996], ["As", 0.3833, 0.1279, 0.3969], ["P", 0.1368, 0.8731, 0.402], ["As", 0.3799, 0.6201, 0.4059], ["P", 0.6338, 0.3644, 0.4036], ["As", 0.8891, 0.1225, 0.4074], ["P", 0.6241, 0.8812, 0.4024], ["As", 0.8654, 0.6339, 0.4034], ["Ga", 0.0013, 0.2487, 0.3572], ["Ga", 0.2496, 0.9995, 0.3561], ["Ga", 0.0029, 0.7497, 0.3582], ["Ga", 0.2474, 0.5037, 0.3571], ["Ga", 0.5117, 0.2539, 0.3552], ["Ga", 0.7557, 0.0022, 0.3591], ["Ga", 0.504, 0.7494, 0.3581], ["Ga", 0.7474, 0.5006, 0.3583], ["P", 0.125, 0.125, 0.3119], ["As", 0.375, 0.375, 0.3119], ["P", 0.125, 0.625, 0.3119], ["As", 0.375, 0.875, 0.3119], ["P", 0.625, 0.125, 0.3119], ["As", 0.875, 0.375, 0.3119], ["P", 0.625, 0.625, 0.3119], ["As", 0.875, 0.875, 0.3119], ["Ga", 0.0044, 0.0, 0.2674], ["Ga", 0.2456, 0.25, 0.2674], ["Ga", 0.0044, 0.5, 0.2674], ["Ga", 0.2456, 0.75, 0.2674], ["Ga", 0.5044, 0.0, 0.2674], ["Ga", 0.7456, 0.25, 0.2674], ["Ga", 0.5044, 0.5, 0.2674], ["Ga", 0.7456, 0.75, 0.2674], ["P", 0.125, 0.375, 0.2228], ["As", 0.375, 0.125, 0.2228], ["P", 0.125, 0.875, 0.2228], ["As", 0.375, 0.625, 0.2228], ["P", 0.625, 0.375, 0.2228], ["As", 0.875, 0.125, 0.2228], ["P", 0.625, 0.875, 0.2228], ["As", 0.875, 0.625, 0.2228], ["Ga", 0.0044, 0.25, 0.1783], ["Ga", 0.2456, 0.0, 0.1783], ["Ga", 0.0044, 0.75, 0.1783], ["Ga", 0.2456, 0.5, 0.1783], ["Ga", 0.5044, 0.25, 0.1783], ["Ga", 0.7456, 0.0, 0.1783], ["Ga", 0.5044, 0.75, 0.1783], ["Ga", 0.7456, 0.5, 0.1783], ["P", 0.125, 0.125, 0.1337], ["As", 0.375, 0.375, 0.1337], ["P", 0.125, 0.625, 0.1337], ["As", 0.375, 0.875, 0.1337], ["P", 0.625, 0.125, 0.1337], ["As", 0.875, 0.375, 0.1337], ["P", 0.625, 0.625, 0.1337], ["As", 0.875, 0.875, 0.1337], ["Ga", 0.0028, 0.0042, 0.0872], ["Ga", 0.2392, 0.255, 0.0892], ["Ga", 0.004, 0.5027, 0.0898], ["Ga", 0.2443, 0.7503, 0.0885], ["Ga", 0.5056, 0.9952, 0.0886], ["Ga", 0.7507, 0.2427, 0.09], ["Ga", 0.5056, 0.5012, 0.0902], ["Ga", 0.7418, 0.7538, 0.0857], ["P", 0.1159, 0.3772, 0.0425], ["As", 0.3697, 0.1254, 0.0475], ["P", 0.1216, 0.8769, 0.0414], ["As", 0.3777, 0.6263, 0.0456], ["P", 0.6283, 0.3702, 0.0497], ["As", 0.8748, 0.1276, 0.04], ["P", 0.6196, 0.8796, 0.0393], ["As", 0.8825, 0.628, 0.0446], ["Ga", 0.97, 0.2828, 0.9959], ["Ga", 0.2586, 0.9924, 0.0016], ["Ga", 0.9823, 0.7724, 0.9968], ["Ga", 0.2356, 0.5111, 0.0041], ["Ga", 0.5221, 0.2307, 0.0092], ["Ga", 0.7512, 0.0045, 0.9913], ["Ga", 0.4766, 0.7682, 0.9967], ["Ga", 0.7553, 0.4893, 0.0074], ["O", 0.024, 0.4842, 0.5823], ["O", 0.5995, 0.5554, 0.641], ["O", 0.4785, 0.272, 0.7933], ["O", 0.5575, 0.7406, 0.4889], ["O", 0.3695, 0.0542, 0.6102], ["O", 0.7633, 0.7452, 0.5785], ["Hf", 0.6625, 0.5372, 0.6996], ["Ga", 0.5008, 0.1025, 0.5733], ["Hf", 0.1957, 0.1252, 0.6033], ["O", 0.7818, 0.9961, 0.9271], ["O", 0.7221, 0.2459, 0.835], ["O", 0.2813, 0.5348, 0.6351], ["O", 0.5815, 0.6651, 0.7458], ["Hf", 0.12, 0.217, 0.7011], ["O", 0.3467, 0.0633, 0.7842], ["O", 0.1701, 0.6353, 0.9713], ["O", 0.5736, 0.2188, 0.6024], ["Hf", 0.2878, 0.6406, 0.9239], ["O", 0.0063, 0.9942, 0.892], ["Ga", 0.1023, 0.5048, 0.7456], ["O", 0.7961, 0.5798, 0.8989], ["O", 0.6594, 0.788, 0.9158], ["Ga", 0.8209, 0.8303, 0.927], ["O", 0.4951, 0.4878, 0.792], ["O", 0.3768, 0.8948, 0.9748], ["Hf", 0.3387, 0.2133, 0.8267], ["O", 0.1652, 0.2743, 0.6415], ["O", 0.0551, 0.3878, 0.7088], ["Hf", 0.6497, 0.592, 0.5309], ["O", 0.9435, 0.2014, 0.6751], ["Hf", 0.5833, 0.819, 0.7067], ["O", 0.0207, 0.4727, 0.797], ["O", 0.6391, 0.7663, 0.8286], ["O", 0.2209, 0.2931, 0.8861], ["O", 0.2187, 0.0653, 0.6761], ["O", 0.2146, 0.8211, 0.6671], ["Ga", 0.9203, 0.7323, 0.5904], ["O", 0.4356, 0.9513, 0.7057], ["Ga", 0.1301, 0.8641, 0.5289], ["O", 0.639, 0.1382, 0.979], ["O", 0.6296, 0.1183, 0.4721], ["O", 0.9025, 0.9929, 0.8053], ["Hf", 0.5085, 0.6607, 0.8055], ["O", 0.9652, 0.7508, 0.6461], ["Hf", 0.393, 0.3919, 0.7485], ["O", 0.5197, 0.0316, 0.905], ["Hf", 0.6513, 0.3734, 0.6116], ["O", 0.557, 0.946, 0.5608], ["O", 0.8066, 0.2747, 0.5985], ["O", 0.4595, 0.2821, 0.8736], ["Hf", 0.181, 0.4215, 0.6034], ["O", 0.6775, 0.9104, 0.7485], ["O", 0.2683, 0.7843, 0.5064], ["O", 0.4209, 0.1811, 0.5279], ["O", 0.0147, 0.9294, 0.4965], ["O", 0.3216, 0.467, 0.9531], ["Hf", 0.3747, 0.8971, 0.6438], ["O", 0.4544, 0.6914, 0.9415], ["O", 0.5298, 0.6802, 0.5664], ["Ga", 0.063, 0.885, 0.6604], ["Ga", 0.6792, 0.882, 0.5984], ["O", 0.2409, 0.3519, 0.8061], ["Ga", 0.3577, 0.3416, 0.9189], ["O", 0.567, 0.8661, 0.643], ["O", 0.3614, 0.7456, 0.7821], ["O", 0.7451, 0.4664, 0.5636], ["Ga", 0.8224, 0.3901, 0.9125], ["O", 0.3032, 0.2431, 0.7241], ["O", 0.2588, 0.2792, 0.5704], ["Hf", 0.7696, 0.8681, 0.7995], ["Hf", 0.4447, 0.8165, 0.5308], ["O", 0.0162, 0.2093, 0.5736], ["Hf", 0.9018, 0.7049, 0.7122], ["Ga", 0.5939, 0.891, 0.8737], ["Hf", 0.3862, 0.3715, 0.5343], ["O", 0.2705, 0.5333, 0.7412], ["O", 0.4305, 0.8607, 0.8567], ["O", 0.274, 0.0584, 0.8632], ["Ga", 0.879, 0.353, 0.7013], ["O", 0.82, 0.282, 0.5], ["O", 0.5329, 0.5604, 0.8631], ["Hf", 0.9011, 0.1304, 0.6169], ["O", 0.6417, 0.5686, 0.9773], ["Ga", 0.3029, 0.0761, 0.5057], ["Hf", 0.2638, 0.722, 0.7213], ["Hf", 0.0451, 0.9611, 0.767], ["Hf", 0.0541, 0.8123, 0.8785], ["Hf", 0.1341, 0.4452, 0.85], ["O", 0.3524, 0.3592, 0.4684], ["O", 0.649, 0.3895, 0.9042], ["O", 0.9767, 0.8898, 0.713], ["O", 0.4644, 0.26, 0.954], ["Hf", 0.9023, 0.3516, 0.5479], ["O", 0.7736, 0.6519, 0.4922], ["O", 0.7949, 0.2158, 0.9117], ["O", 0.9909, 0.462, 0.5022], ["O", 0.1195, 0.6252, 0.4705], ["O", 0.872, 0.7894, 0.862], ["O", 0.4166, 0.7172, 0.681], ["Hf", 0.8739, 0.323, 0.813], ["O", 0.182, 0.1324, 0.4695], ["O", 0.8596, 0.3967, 0.9716], ["Ga", 0.0994, 0.5711, 0.5288], ["O", 0.1261, 0.8863, 0.8229], ["O", 0.0848, 0.6618, 0.7251], ["Hf", 0.8485, 0.0794, 0.8708], ["O", 0.0557, 0.7272, 0.5561], ["O", 0.7905, 0.9955, 0.6107], ["O", 0.3604, 0.7837, 0.5943], ["O", 0.2128, 0.0037, 0.5496], ["O", 0.2155, 0.8866, 0.7494], ["O", 0.7588, 0.4744, 0.8177], ["O", 0.4154, 0.9628, 0.4875], ["O", 0.4787, 0.4448, 0.5845], ["O", 0.0567, 0.635, 0.8578], ["Hf", 0.354, 0.9526, 0.9118], ["O", 0.8513, 0.5312, 0.7142], ["O", 0.0957, 0.1212, 0.7552], ["Hf", 0.6092, 0.1944, 0.918], ["O", 0.2489, 0.4982, 0.5449], ["O", 0.5306, 0.4763, 0.5015], ["Hf", 0.6226, 0.6059, 0.9171], ["O", 0.7348, 0.3801, 0.6708], ["O", 0.9846, 0.2007, 0.8508], ["O", 0.7323, 0.7225, 0.6888], ["O", 0.8571, 0.2894, 0.7541], ["O", 0.0521, 0.0088, 0.6212], ["O", 0.8712, 0.7224, 0.7787], ["Hf", 0.8812, 0.6046, 0.8417], ["Ga", 0.3307, 0.0715, 0.7233], ["O", 0.7026, 0.9882, 0.846], ["O", 0.5193, 0.43, 0.7095], ["O", 0.9828, 0.7713, 0.9369], ["O", 0.8311, 0.8505, 0.9882], ["Hf", 0.1125, 0.142, 0.9014], ["O", 0.2278, 0.0526, 0.9453], ["O", 0.041, 0.2253, 0.948], ["Hf", 0.4356, 0.6136, 0.6187], ["Hf", 0.5926, 0.3861, 0.8357], ["Hf", 0.3012, 0.9047, 0.8099], ["O", 0.947, 0.4259, 0.8713], ["O", 0.2308, 0.8087, 0.9016], ["O", 0.2692, 0.5381, 0.8726]]}, "structure_after_r2scan": {"lattice_angstrom": [[11.115, 0.0, 0.0], [0.0, 11.115, 0.0], [0.0, 0.0, 31.178]], "sites_fractional": [["Ga", 0.0456, 0.0192, 0.4483], ["Ga", 0.2466, 0.2624, 0.4345], ["Ga", 0.0008, 0.519, 0.4455], ["Ga", 0.2288, 0.7331, 0.4486], ["Ga", 0.5172, 0.0265, 0.4449], ["Ga", 0.7365, 0.227, 0.4527], ["Ga", 0.4776, 0.458, 0.444], ["Ga", 0.6965, 0.7485, 0.4519], ["P", 0.1131, 0.3851, 0.3993], ["As", 0.3803, 0.1308, 0.3966], ["P", 0.1341, 0.8743, 0.4013], ["As", 0.377, 0.6222, 0.4058], ["P", 0.6314, 0.3675, 0.4034], ["As", 0.8865, 0.1249, 0.4069], ["P", 0.6204, 0.8834, 0.4017], ["As", 0.8617, 0.6374, 0.4033], ["Ga", 0.0008, 0.2485, 0.3568], ["Ga", 0.2488, 0.9996, 0.356], ["Ga", 0.0022, 0.7492, 0.358], ["Ga", 0.2465, 0.5041, 0.3569], ["Ga", 0.5121, 0.2545, 0.3552], ["Ga", 0.7548, 0.003, 0.3589], ["Ga", 0.5033, 0.7486, 0.3579], ["Ga", 0.7474, 0.502, 0.3582], ["P", 0.125, 0.125, 0.3119], ["As", 0.375, 0.375, 0.3119], ["P", 0.125, 0.625, 0.3119], ["As", 0.375, 0.875, 0.3119], ["P", 0.625, 0.125, 0.3119], ["As", 0.875, 0.375, 0.3119], ["P", 0.625, 0.625, 0.3119], ["As", 0.875, 0.875, 0.3119], ["Ga", 0.0044, 0.0, 0.2674], ["Ga", 0.2456, 0.25, 0.2674], ["Ga", 0.0044, 0.5, 0.2674], ["Ga", 0.2456, 0.75, 0.2674], ["Ga", 0.5044, 0.0, 0.2674], ["Ga", 0.7456, 0.25, 0.2674], ["Ga", 0.5044, 0.5, 0.2674], ["Ga", 0.7456, 0.75, 0.2674], ["P", 0.125, 0.375, 0.2228], ["As", 0.375, 0.125, 0.2228], ["P", 0.125, 0.875, 0.2228], ["As", 0.375, 0.625, 0.2228], ["P", 0.625, 0.375, 0.2228], ["As", 0.875, 0.125, 0.2228], ["P", 0.625, 0.875, 0.2228], ["As", 0.875, 0.625, 0.2228], ["Ga", 0.0044, 0.25, 0.1783], ["Ga", 0.2456, 0.0, 0.1783], ["Ga", 0.0044, 0.75, 0.1783], ["Ga", 0.2456, 0.5, 0.1783], ["Ga", 0.5044, 0.25, 0.1783], ["Ga", 0.7456, 0.0, 0.1783], ["Ga", 0.5044, 0.75, 0.1783], ["Ga", 0.7456, 0.5, 0.1783], ["P", 0.125, 0.125, 0.1337], ["As", 0.375, 0.375, 0.1337], ["P", 0.125, 0.625, 0.1337], ["As", 0.375, 0.875, 0.1337], ["P", 0.625, 0.125, 0.1337], ["As", 0.875, 0.375, 0.1337], ["P", 0.625, 0.625, 0.1337], ["As", 0.875, 0.875, 0.1337], ["Ga", 0.0021, 0.0048, 0.0873], ["Ga", 0.2388, 0.2548, 0.0892], ["Ga", 0.0031, 0.5034, 0.0897], ["Ga", 0.2435, 0.7505, 0.0884], ["Ga", 0.5042, 0.9966, 0.0885], ["Ga", 0.7496, 0.2432, 0.0902], ["Ga", 0.5047, 0.5021, 0.0904], ["Ga", 0.7408, 0.754, 0.0856], ["P", 0.1136, 0.3762, 0.0424], ["As", 0.3679, 0.1253, 0.0469], ["P", 0.1185, 0.8755, 0.0415], ["As", 0.3763, 0.6253, 0.0451], ["P", 0.6265, 0.3705, 0.0497], ["As", 0.873, 0.1278, 0.0399], ["P", 0.6171, 0.8796, 0.0387], ["As", 0.8801, 0.6269, 0.0441], ["Ga", 0.9662, 0.2841, 0.9957], ["Ga", 0.2547, 0.9915, 0.0019], ["Ga", 0.9811, 0.7693, 0.9961], ["Ga", 0.2313, 0.5116, 0.0044], ["Ga", 0.5204, 0.2316, 0.0092], ["Ga", 0.7495, 0.0035, 0.9913], ["Ga", 0.4738, 0.7669, 0.9961], ["Ga", 0.7518, 0.4889, 0.0069], ["O", 0.0166, 0.4859, 0.5824], ["O", 0.5924, 0.5588, 0.6406], ["O", 0.4694, 0.2735, 0.7929], ["O", 0.5527, 0.7448, 0.4886], ["O", 0.357, 0.0595, 0.61], ["O", 0.7575, 0.7533, 0.5774], ["Hf", 0.6554, 0.5412, 0.6991], ["Ga", 0.4891, 0.1073, 0.5735], ["Hf", 0.1824, 0.1306, 0.6003], ["O", 0.7774, 0.9956, 0.9269], ["O", 0.7135, 0.2489, 0.8318], ["O", 0.2756, 0.5369, 0.6342], ["O", 0.5725, 0.6682, 0.7451], ["Hf", 0.1126, 0.2216, 0.7008], ["O", 0.3391, 0.0644, 0.7848], ["O", 0.1654, 0.6368, 0.9718], ["O", 0.5619, 0.2244, 0.6023], ["Hf", 0.2823, 0.6398, 0.9244], ["O", 0.0025, 0.9941, 0.8918], ["Ga", 0.0962, 0.5091, 0.7448], ["O", 0.7903, 0.583, 0.898], ["O", 0.6547, 0.7868, 0.9155], ["Ga", 0.8158, 0.8289, 0.9273], ["O", 0.49, 0.4892, 0.7908], ["O", 0.3709, 0.8922, 0.9746], ["Hf", 0.3317, 0.2145, 0.8268], ["O", 0.1635, 0.2755, 0.641], ["O", 0.0502, 0.394, 0.7068], ["Hf", 0.6432, 0.5959, 0.5305], ["O", 0.9377, 0.2065, 0.6737], ["Hf", 0.5751, 0.8229, 0.7064], ["O", 0.0163, 0.4735, 0.7959], ["O", 0.6334, 0.7659, 0.8277], ["O", 0.2163, 0.2934, 0.8855], ["O", 0.1988, 0.0614, 0.6768], ["O", 0.208, 0.8226, 0.6667], ["Ga", 0.9142, 0.7434, 0.5905], ["O", 0.4242, 0.9523, 0.705], ["Ga", 0.1243, 0.8661, 0.5277], ["O", 0.6368, 0.1394, 0.9787], ["O", 0.6277, 0.1182, 0.4704], ["O", 0.8931, 0.9962, 0.805], ["Hf", 0.5005, 0.6615, 0.8051], ["O", 0.959, 0.7625, 0.6461], ["Hf", 0.3868, 0.3917, 0.7477], ["O", 0.5132, 0.0291, 0.9058], ["Hf", 0.6434, 0.3771, 0.6112], ["O", 0.5466, 0.9511, 0.5608], ["O", 0.796, 0.276, 0.5972], ["O", 0.4545, 0.2799, 0.8735], ["Hf", 0.1736, 0.4243, 0.6031], ["O", 0.6677, 0.9163, 0.7479], ["O", 0.263, 0.7861, 0.5057], ["O", 0.4131, 0.1847, 0.5271], ["O", 0.0094, 0.9302, 0.4948], ["O", 0.3127, 0.4655, 0.9522], ["Hf", 0.3665, 0.9011, 0.6428], ["O", 0.4496, 0.6901, 0.9406], ["O", 0.5238, 0.6846, 0.5659], ["Ga", 0.0614, 0.8986, 0.6617], ["Ga", 0.6695, 0.8864, 0.598], ["O", 0.2348, 0.3533, 0.8057], ["Ga", 0.3535, 0.3396, 0.9191], ["O", 0.5578, 0.87, 0.6425], ["O", 0.3538, 0.7477, 0.7815], ["O", 0.7381, 0.4704, 0.5633], ["Ga", 0.8174, 0.3895, 0.9119], ["O", 0.2958, 0.241, 0.7234], ["O", 0.2483, 0.2837, 0.5683], ["Hf", 0.7594, 0.8723, 0.7986], ["Hf", 0.4381, 0.8204, 0.5303], ["O", 0.008, 0.2124, 0.5732], ["Hf", 0.8956, 0.7121, 0.7107], ["Ga", 0.5881, 0.8902, 0.8741], ["Hf", 0.3787, 0.3759, 0.5333], ["O", 0.2646, 0.5345, 0.7401], ["O", 0.4254, 0.8612, 0.8562], ["O", 0.2675, 0.0575, 0.8634], ["Ga", 0.8736, 0.3596, 0.7004], ["O", 0.8137, 0.2862, 0.4993], ["O", 0.5252, 0.5611, 0.8626], ["Hf", 0.8908, 0.1339, 0.6165], ["O", 0.6384, 0.5687, 0.9768], ["Ga", 0.2976, 0.0787, 0.504], ["Hf", 0.2579, 0.725, 0.7209], ["Hf", 0.0376, 0.9661, 0.7678], ["Hf", 0.0483, 0.8118, 0.8782], ["Hf", 0.1265, 0.4465, 0.8496], ["O", 0.3471, 0.3633, 0.4675], ["O", 0.6449, 0.3911, 0.9029], ["O", 0.9712, 0.8968, 0.7135], ["O", 0.462, 0.2616, 0.9539], ["Hf", 0.8933, 0.356, 0.5475], ["O", 0.7671, 0.6534, 0.4915], ["O", 0.7879, 0.2156, 0.9093], ["O", 0.9837, 0.4659, 0.502], ["O", 0.1147, 0.627, 0.4699], ["O", 0.8655, 0.7932, 0.8612], ["O", 0.4093, 0.7192, 0.6802], ["Hf", 0.8671, 0.3241, 0.8124], ["O", 0.1773, 0.134, 0.4674], ["O", 0.8549, 0.3964, 0.9708], ["Ga", 0.0919, 0.5751, 0.5286], ["O", 0.1181, 0.8872, 0.8223], ["O", 0.0783, 0.6661, 0.7246], ["Hf", 0.8452, 0.0765, 0.8704], ["O", 0.0475, 0.7314, 0.5551], ["O", 0.7795, 0.0001, 0.6107], ["O", 0.3526, 0.7874, 0.5935], ["O", 0.2058, 0.0071, 0.5476], ["O", 0.2104, 0.8946, 0.7488], ["O", 0.7526, 0.4772, 0.8165], ["O", 0.4096, 0.9647, 0.4863], ["O", 0.4729, 0.4499, 0.5833], ["O", 0.0476, 0.6367, 0.8559], ["Hf", 0.3469, 0.9508, 0.9123], ["O", 0.846, 0.5375, 0.7121], ["O", 0.0874, 0.126, 0.7554], ["Hf", 0.604, 0.1904, 0.9181], ["O", 0.2419, 0.5027, 0.5445], ["O", 0.5254, 0.4798, 0.5008], ["Hf", 0.6169, 0.6041, 0.9167], ["O", 0.7289, 0.3842, 0.6702], ["O", 0.9786, 0.2002, 0.8504], ["O", 0.7242, 0.7271, 0.6882], ["O", 0.8541, 0.2947, 0.753], ["O", 0.0417, 0.0117, 0.6187], ["O", 0.8626, 0.73, 0.777], ["Hf", 0.8722, 0.6087, 0.8408], ["Ga", 0.3133, 0.0653, 0.7243], ["O", 0.694, 0.9901, 0.8462], ["O", 0.5121, 0.4322, 0.7085], ["O", 0.9786, 0.7684, 0.936], ["O", 0.8301, 0.85, 0.9878], ["Hf", 0.1081, 0.1422, 0.9015], ["O", 0.2229, 0.0531, 0.9456], ["O", 0.0349, 0.2261, 0.9474], ["Hf", 0.4288, 0.6173, 0.6181], ["Hf", 0.5865, 0.3865, 0.8351], ["Hf", 0.2937, 0.9059, 0.8105], ["O", 0.9397, 0.4264, 0.8702], ["O", 0.2255, 0.8068, 0.9002], ["O", 0.2592, 0.5417, 0.872]]}, "definitions": "The barrier for holes is the channel's valence edge less the insulator's, and that for electrons is the insulator's conduction edge less the channel's. By our own rule, the glass's valence edge passes over one filled level for every 20 anions, which in oxides usually puts it 0.2 to 0.7 eV under the highest, and with nitrogen can put it further. Its conduction edge passes over up to as many empty levels that are spread over fewer than ten atoms.", "run_times": ["r²SCAN and HSE06 on the channel's crystal in our DFT code (8 atoms): 49 s on 16 vCPUs (AMD EPYC).", "melt, quench and vibrations of the glass with PET-MAD, 6 runs (114 atoms): 1,248 to 3,515 s each on 4 vCPUs (AMD EPYC, Intel Xeon).", "r²SCAN relaxation of the glass in our DFT code, 6 runs (114 atoms): 141 to 385 s each on 16 vCPUs (AMD EPYC).", "levels of the glass in our DFT code, once with HSE06 and twice with dielectric-dependent PBE0, 6 runs (114 atoms): 635 to 1,113 s each on 16 vCPUs (AMD EPYC, Intel Xeon).", "melt and quench of the insulator on the channel with PET-MAD, 10 runs (231 atoms): 553 to 1,708 s each on 16 vCPUs (AMD EPYC, Intel Xeon).", "r²SCAN relaxation of the stack in our DFT code, 10 runs (231 atoms): 288 to 601 s each on 16 vCPUs (AMD EPYC, Intel Xeon)."]}